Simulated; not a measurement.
{"formula": "Y3Fe4Al2", "space_group": "P-1", "property": "altermagnetism and spin splitting", "method": {"name": "r²SCAN", "program": "dft", "known_error": "Its classing of a given order agreed with a second analysis for all 137 antiferromagnets in our tests, so it is as sure as the calculated order and structure."}, "notes": ["In the calculated order, spins are parallel out to 4.59 Å, and opposed in all of the Fe3–Fe5 pairs at 4.61 Å and in none of the Fe3–Fe4 pairs at 4.61 Å. An element's sites are numbered as they come in the structure. The real crystal's pattern can be another.", "The remaining notes are on the crystal's structure and ground state.", "r²SCAN puts the magnetic metals Cr, Fe and Co too low in energy beside many of their compounds, so one that has been made can seem unstable, most of all where that element is among its competing phases.", "r²SCAN can give a metal moments that are too large, or that the real one lacks, and can choose the wrong order."], "values": {"is_altermagnet": false, "largest_spin_moment_within_a_sphere_μB": 2.7}, "structure": {"cell": {"a": 5.351, "b": 5.353, "c": 12.957, "alpha": 89.99, "beta": 89.87, "gamma": 60.44}, "sites": [["Y", "2i", 0.1576, 0.1691, 0.7892], ["Y", "2i", 0.1631, 0.1725, 0.5398], ["Y", "2i", 0.4918, 0.5114, 0.8714], ["Fe", "1a", 0, 0, 0], ["Fe", "1h", 0.5, 0.5, 0.5], ["Fe", "2i", 0.1588, 0.1718, 0.1728], ["Fe", "2i", 0.1639, 0.6682, 0.6669], ["Fe", "2i", 0.3363, 0.3319, 0.3335], ["Al", "1c", 0, 0.5, 0], ["Al", "1d", 0.5, 0, 0], ["Al", "2i", 0.3372, 0.8316, 0.3345]], "relaxed_in": "r²SCAN", "starting_structure": "a calculated one from the Materials Project"}, "ground_state": {"method": "r²SCAN", "program": "dft", "energy_above_hull_meV_per_atom": 54, "magnetic_order": "antiferromagnetic"}, "notes_on_the_results": {"notes": ["It isn't an altermagnet, since a translation takes one spin's atoms to the other's, which makes the two spins' bands the same at every k-point. None of the orders that were searched is one."]}}